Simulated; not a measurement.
{"step": "PtCl2(CO)2* → PtCl2(CO)* + CO*", "covered_by": "CH3*, 6 in the cell, or 3.8 a nm²", "face": "PtSi(011)", "about": "Part of a network of reactions for the thermal atomic layer deposition of PtSi on itself. The slab was cut from the crystal at rev-vdW-DF2's lattice (a = 5.657, b = 3.626, c = 5.967 Å), and is 8.2 Å thick, with its lowest 50% of atoms held and Si outermost. In rev-vdW-DF2 it had the lowest surface energy of 37 endings of 9 low-index faces that aren't polar, each in its smallest cell, at chemical potentials midway between those of the film's equilibria with its two neighbouring solids. In rev-vdW-DF2's tests of this slab with Cl, CO and an adatom, a finer k-mesh than the energies' moved an energy of adsorption by up to 0.02 eV (1.4%), and more held layers by 0.11 eV (9.7%), where the percentages are of those energies' mean size.", "method": "Plane-wave PAW DFT in our DFT code. rev-vdW-DF2 made the structures and vibrations, from starts that learned potentials proposed, and r²SCAN+rVV10, optB88-vdW and RPBE are single points on those structures. optB88-vdW is close kin to rev-vdW-DF2, so their agreement shows little. RPBE has no dispersion, so it binds large fragments too weakly, to the slab and to each other. A star marks what is adsorbed. Energies are electronic, with no zero-point energy unless they say so. PET-MAD ran with D3 dispersion. The slab is Pt48Si48, with its lowest 48 atoms held, in a cell of 1.58 nm² by 27.5 Å, with a dipole correction. Its k-mesh is 2×2 shifted for structures and 2×2 shifted for energies, which are extrapolated from a Gaussian smearing of 0.2 eV. Each energy had a search for lower electronic states. rev-vdW-DF2's also tested for a magnet, and the other methods have spin only where it found one. In a bond or a structure the slab's atoms are marked (s) and the layer's (l), and z is from the slab's highest atom under the layer alone. Atoms count as bonded within 1.22 times the sum of their covalent radii plus 0.1 Å, and hollows of different stacking aren't told apart. Wavenumbers are with the slab held still, so by the reduced mass the stretch of a bond to one of its atoms is too low, by up to about half where that atom is much the lighter. The layer is held still too, so the stretch of a heavy atom's bond to one of its light atoms can be several times too low. The layer's copies are spectators, and whatever the equation names is added to them. Every structure has that same count, which stay whole on the slab but are arranged anew, and its energy is taken against the layer alone, as its own search arranged it, which needn't be the lowest way. What is added can squeeze the spectators into the rest of a small cell, which can cost more than on a wide face at this coverage. Only a metal atom that is added, bare or in a complex, may bond to spectators, and not if one of its ligands is their like. Any other bond to one counts as another species, and so as another step. Whether such a layer would form, or last at a process's temperature, isn't tested here. Each reactant and product is at its lowest found, in a cell of its own with the whole layer. But PtCl2(CO)2* was sought by landing the free molecule, so a lower form may lie behind a barrier. A path may pass through such a form, and the values still count from the given one.", "the_layer_alone_in_rev-vdW-DF2": {"copies_by_their_bonds": {"C to 1 Si": 6}}, "search": "The learned potential PET-MAD began 18 scans and 40 guesses with the bonds half made, tried tops in 80 further arrangements of the spectators, and refined the lowest. DFT tried 2 of its lowest paths, and a lower one may exist. Moves between sites, of the spectators too, are taken to be faster than the step.", "known_errors": ["Against 15 barriers of small molecules on Ru, Rh, Ir and NiAl, derived from measurements (three are those of functionals that match molecular beams, one of them RPBE), the mean absolute error was 0.41 eV (46% of the mean size) in rev-vdW-DF2, 0.50 (55%) in r²SCAN+rVV10, 0.35 (39%) in optB88-vdW and 0.16 (18%) in RPBE. On average rev-vdW-DF2 put the 7 from the gas 0.56 eV (77%) too low, the 5 splittings on the surface 0.29 eV (31%) too low and the 3 recombinations 0.28 eV (22%) too high. In rev-vdW-DF2, 29 differences between them of over 0.2 eV (0.87 on average) were 58% off, and 86% had the right sign. So rev-vdW-DF2 missed our pass mark (0.2 eV and 25%, with differences under 50% off and 85% right in sign). RPBE met it. Trends between faces are barely tested. No measured case had a halogen, a precursor or a large ligand, or was on Mo or a silicide.", "In all 26 whole reactions that were checked against tabulated enthalpies (of metal halides, carbonyls and RuO₄), all four methods put the way from the gaseous precursor to the film too far uphill, by a mean 1.6 to 1.9 eV a molecule (47% to 57% of the mean size). Their spread doesn't show this error, and how it's shared among the steps is unknown.", "That check is of clean faces. Among spectators only two values were checked, water's binding among O on Ru and CO's barrier to burning among O on Rh (with 0.44 of a layer, against the measured 0.5), and the mean absolute error was 0.18 eV (20% of the mean size) in rev-vdW-DF2, 0.33 (37%) in r²SCAN+rVV10, 0.18 (21%) in optB88-vdW and 0.27 (30%) in RPBE. These are too few for a pass.", "A lower arrangement may exist. A fragment that is no step's reactant has seldom had such a start.", "Of 161 random states and tops on covered faces, a search twice as long from another seed found one lower by over 0.1 eV for 29 (18%), by 1.12 eV at most, and only a higher one for 25. It found one for 1 of the 2 that had none.", "In 14 random cases with no spin in the narrower cells, VASP's r²SCAN+rVV10 gave the saddles' heights over their two ends within 0.008 eV of this program's on average (1.0% of their mean size), and 0.04 eV at worst."], "outcome": "On the lowest proposed path DFT couldn't converge this step's saddle, so the barrier is only an estimate, which may be too high or too low. The top is no stationary point: DFT relaxed it with its reacting coordinates held where PET-MAD's path was highest, and with springs on any other bond within the adsorbate that was about to part. Its distances from the slab were held too, as a first relaxation slid away from that point or was otherwise unsound. ", "in_rev-vdW-DF2": {"apart": {"PtCl2(CO)2*": "Pt to 1 Pt and 1 Si; C to 1 Si; Cl to 1 Pt (×2)"}, "at_the_top": {"bonds_to_the_slab_Å": {"Pt1–Si(s)": [2.34, 2.71], "Pt1–Pt(s)": [2.71], "C2–Si(s)": [1.85], "Cl7–Pt(s)": [2.59]}, "own_bonds_Å": {"C2–O3": 1.15, "Pt1–C4": 1.88, "C4–O5": 1.15, "Pt1–Cl6": 2.56, "Pt1–Cl7": 2.67}, "bader_charge_e": -1.67, "bader_charges_e": {"Pt1": -0.13, "C2": 0.58, "O3": -1.06, "C4": 1.02, "O5": -1.1, "Cl6": -0.5, "Cl7": -0.48}, "work_function_eV": {"the_layer_alone": 4.23, "with_it": 4.63}, "wavenumbers_cm-1": "33i 36 40 62 66 78 97 106 124 130 156 170 207 274 308 387 403 411 462 1949 2021", "to_the_nearest_spectators_Å": ["Cl7–H(l) 2.56", "Cl6–C(l) 3.28", "Cl7–C(l) 3.30"], "structure_Å": "Pt1 0.00 0.00 1.41; C2 2.85 0.28 1.47; O3 3.41 0.04 2.46; C4 0.36 -0.85 3.06; O5 0.62 -1.43 4.02; Cl6 0.45 2.49 1.81; Cl7 -2.62 0.48 1.50; Pt(s) -0.16 0.53 -1.24; Si(s) -0.33 -1.76 -0.10; Si(s) 2.09 0.69 -0.16; Pt(s) -2.98 1.51 -0.85; H(l) -2.78 2.89 2.36; C(l) 3.09 4.44 1.88; C(l) -5.76 1.48 1.79"}}, "notes": ["The clean face's top is no saddle.", "Past the top further bonds part, to give PtCl(CO)* + CO* + Cl*, so the path doesn't end at the equation's products."], "doubts": ["The barrier to getting through the layer from the gas has no estimate here, and may be what limits this step.", "Some of these results are doubtful; see the notes after them."], "notes_on_the_results": {"doubts": ["In rev-vdW-DF2 5 of 8 starts of PtCl2(CO)2* didn't stay as they were. The lowest of those became PtCl(CO)2* + Cl*, 0.36 eV below the given state, which may be short-lived.", "On PET-MAD 8 of 56 starts of PtCl2(CO)2* broke up, so it may split where it reaches the slab, as most of those starts put it in a ready hole in the layer. Its state is only the lowest that stayed whole."]}, "run_times": ["a search for a fragment's layers with the learned potential PET-MAD (176 atoms): 6,573 s on 16 vCPUs (AMD EPYC).", "anneals by molecular dynamics, and relaxations with a learned potential, and not DFT (120 atoms): 118 s on one shared H100.", "relaxations with a learned potential, and not DFT (120 atoms): 1 s on one shared H100.", "rev-vdW-DF2 relaxation of a slab in our DFT code, 4 runs (120 atoms): 216 to 423 s each on 16 vCPUs (AMD EPYC).", "rev-vdW-DF2 single point on a slab in our DFT code, with a search for lower electronic states, 4 runs (120 to 127 atoms): 54 to 1,012 s each on 16 vCPUs (AMD EPYC, Intel Xeon).", "a search for a fragment's poses with the learned potential PET-MAD (103 atoms): 3,797 s on 16 vCPUs (Intel Xeon).", "a search for a step's saddles with the learned potential PET-MAD, 2 runs (103 to 127 atoms): 1,959 to 2,058 s each on 16 vCPUs (AMD EPYC, Intel Xeon).", "a search for a fragment's poses among spectators with the learned potential PET-MAD (127 atoms): 1,558 s on 16 vCPUs (Intel Xeon).", "rev-vdW-DF2 search for a saddle and its ends in our DFT code, with the learned potential PET-MAD choosing the steps, 2 runs (127 atoms): 1,908 to 8,917 s each on 16 vCPUs (Intel Xeon).", "r²SCAN+rVV10 single point on a slab in our DFT code, with a search for lower electronic states, 2 runs (120 to 127 atoms): 208 to 284 s each on 16 vCPUs (AMD EPYC, Intel Xeon).", "optB88-vdW single point on a slab in our DFT code, with a search for lower electronic states, 2 runs (120 to 127 atoms): 77 to 85 s each on 16 vCPUs (Intel Xeon).", "RPBE single point on a slab in our DFT code, with a search for lower electronic states, 2 runs (120 to 127 atoms): 38 to 41 s each on 16 vCPUs (AMD EPYC).", "rev-vdW-DF2 relaxation of a held top in our DFT code, with the learned potential PET-MAD choosing the steps (127 atoms): 239 s on 16 vCPUs (Intel Xeon).", "rev-vdW-DF2 force constants of an adsorbate by finite differences in our DFT code, 2 runs (127 atoms): 605 to 1,068 s each on 16 vCPUs (Intel Xeon)."]}